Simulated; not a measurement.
{"material": "Mg(0001) on TiSi(110) (FeB structure)", "family": "metal films on silicides and a germanide", "design": {"metal": "Mg(0001)", "substrate": "TiSi(110)"}, "interface": "Mg(0001) on TiSi(110) (FeB structure)", "metal_structure": "hcp", "model": "A clean film on a clean face, at 0 K. It is strained to a common cell with at least six of its atoms to a layer, and never to a smaller one or a multiple of that, even where the two lattices match, so it usually meets the face at many different sites. The work of adhesion is the work to part them, or twice the metal's surface energy if that is less. The contact angle follows from it by the Young–Dupré equation.", "method": "r²SCAN+rVV10 with PAW at 450 eV, in the DFT code. The learned potential PET-MAD searched for the face's reconstruction and the film's placing, and DFT relaxed the lowest that it found, with the ceramic's lower half held and the film's outer layers rigid. There is no dipole correction. Each material's crystal and surface energy, and an insulator's band edges, were calculated once beforehand, and aren't among this design's timed runs.", "check_against_measurements": {"summary": "No measurement of wetting was found for these crystals, so the values are unchecked. On insulating oxides and halides, the same method's changes were 0.73 J/m² off, against 0.84 for predicting none.", "properties": {}}, "known_limit": "The work to part is the strained film's, while the metal's surface energy is the unstrained one. The contact angle, the cap on the work of adhesion and any interface energy therefore mix the two, and may be biased where the strain changes the film's area by over 5%, as it does in this cell. The size of that bias wasn't calculated.", "work_of_adhesion_J_per_m2": 1.33, "work_to_part_J_per_m2": 1.6, "work_to_part_before_sides_relax_J_per_m2": 1.99, "work_to_part_by_PET_MAD_J_per_m2": 1.47, "given_back_as_sides_relax_J_per_m2": {"film": 0.3, "ceramic": 0.09}, "contact_angle_degrees": 0, "metal_surface_energy_J_per_m2": 0.66, "ceramic_surface_energy_mean_of_both_faces_J_per_m2": 2.13, "first_layer_above_highest_ceramic_atom_angstrom": 1.88, "first_layer_to_nearest_ceramic_atom": {"Mg–Ti": {"least_angstrom": 2.74, "mean_angstrom": 3.07, "film_atoms": 16, "film_atoms_near_the_least": 9, "near_means_within_angstrom": 0.35}, "Mg–Si": {"least_angstrom": 2.56, "mean_angstrom": 2.79, "film_atoms": 16, "film_atoms_near_the_least": 13, "near_means_within_angstrom": 0.35}}, "in_the_top_angstrom_of_a_cell_of_the_bare_face": "2 Ti and 2 Si", "area_angstrom2": 148.2, "film_principal_strains": [0.0647, -0.0093], "angle_as_laid_between_film_shortest_in_plane_bond_and_face_shortest_repeat_degrees": 16.6, "k_mesh": [3, 2, 1], "crystals": ["TiSi is indexed in Pnma, with a = 6.490 Å, b = 3.627 Å, c = 4.982 Å, as DFT relaxed it. It started from the Materials Project's entry mp-7092, which PET-MAD relaxed first."], "structure_relaxed_by_PET_MAD": {"cell_angstrom": [[-7.435, 4.982, 0.0], [-7.435, -14.945, 0.0], [0.0, 0.0, 29.268]], "elements": ["Ti", "Ti", "Ti", "Ti", "Si", "Si", "Si", "Si", "Si", "Si", "Si", "Si", "Ti", "Ti", "Ti", "Ti", "Ti", "Ti", "Ti", "Ti", "Si", "Si", "Si", "Si", "Si", "Si", "Si", "Si", "Ti", "Ti", "Ti", "Ti", "Ti", "Ti", "Ti", "Ti", "Si", "Si", "Si", "Si", "Si", "Si", "Si", "Si", "Ti", "Ti", "Ti", "Ti", "Ti", "Ti", "Ti", "Ti", "Si", "Si", "Si", "Si", "Si", "Si", "Si", "Si", "Ti", "Ti", "Ti", "Ti", "Ti", "Ti", "Ti", "Ti", "Si", "Si", "Si", "Si", "Si", "Si", "Si", "Si", "Ti", "Ti", "Ti", "Ti", "Ti", "Ti", "Ti", "Ti", "Si", "Si", "Si", "Si", "Si", "Si", "Si", "Si", "Ti", "Ti", "Ti", "Ti", "Mg", "Mg", "Mg", "Mg", "Mg", "Mg", "Mg", "Mg", "Mg", "Mg", "Mg", "Mg", "Mg", "Mg", "Mg", "Mg", "Mg", "Mg", "Mg", "Mg", "Mg", "Mg", "Mg", "Mg", "Mg", "Mg", "Mg", "Mg", "Mg", "Mg", "Mg", "Mg", "Mg", "Mg", "Mg", "Mg", "Mg", "Mg", "Mg", "Mg", "Mg", "Mg", "Mg", "Mg", "Mg", "Mg", "Mg", "Mg", "Mg", "Mg", "Mg", "Mg", "Mg", "Mg", "Mg", "Mg", "Mg", "Mg", "Mg", "Mg", "Mg", "Mg", "Mg", "Mg"], "positions_angstrom": [[-11.619, -9.427, 5.5], [-11.619, -4.445, 5.5], [-4.183, 0.537, 5.5], [-4.183, -4.445, 5.5], [-10.778, -6.93, 5.557], [-10.778, -1.948, 5.557], [-10.778, -11.912, 5.557], [-3.343, -1.948, 5.557], [-14.07, -9.221, 5.789], [-6.635, -9.221, 5.789], [-6.635, 0.743, 5.789], [-6.635, -4.239, 5.789], [-13.261, -6.839, 6.436], [-5.826, -6.839, 6.436], [-5.826, 3.125, 6.436], [-5.826, -1.857, 6.436], [-8.749, -8.086, 6.877], [-8.749, -3.104, 6.877], [-8.749, -13.067, 6.877], [-8.749, 1.878, 6.877], [-8.023, -5.654, 7.066], [-8.023, -0.672, 7.066], [-8.023, -10.636, 7.066], [-0.588, -0.672, 7.066], [-11.188, -8.139, 7.554], [-11.188, -3.157, 7.554], [-3.753, 1.825, 7.554], [-3.753, -3.157, 7.554], [-10.446, -5.592, 7.901], [-3.01, -5.592, 7.901], [-10.446, -10.574, 7.901], [-3.01, -0.61, 7.901], [-13.323, -9.319, 8.375], [-5.887, -9.319, 8.375], [-5.887, 0.645, 8.375], [-5.887, -4.337, 8.375], [-12.563, -6.729, 8.849], [-5.128, -6.729, 8.849], [-5.128, 3.234, 8.849], [-5.128, -1.748, 8.849], [-8.335, -9.242, 9.093], [-8.335, -4.26, 9.093], [-8.335, -14.224, 9.093], [-8.335, 0.722, 9.093], [-7.588, -6.833, 9.51], [-7.588, -1.851, 9.51], [-7.588, -11.814, 9.51], [-7.588, 3.131, 9.51], [-10.45, -8.105, 10.015], [-10.445, -3.117, 10.029], [-3.011, 1.867, 10.019], [-3.006, -3.109, 10.023], [-9.726, -5.664, 10.401], [-9.732, -0.668, 10.379], [-9.692, -10.676, 10.422], [-2.276, -0.682, 10.395], [-12.935, -8.214, 10.647], [-5.463, -8.218, 10.682], [-5.465, 1.751, 10.678], [-5.454, -3.235, 10.676], [-12.145, -5.634, 11.188], [-4.711, -5.627, 11.15], [-12.143, -10.599, 11.114], [-4.698, -0.638, 11.151], [-7.584, -9.332, 11.59], [-7.599, -4.36, 11.522], [-7.61, -14.315, 11.601], [-7.603, 0.619, 11.538], [-6.868, -11.782, 11.987], [-6.858, -6.782, 11.955], [-6.86, 3.167, 11.951], [-6.855, -1.803, 11.921], [-10.01, -9.253, 12.328], [-9.996, -4.276, 12.431], [-2.617, 0.733, 12.353], [-2.573, -4.256, 12.411], [-9.298, -6.825, 12.626], [-9.304, -1.817, 12.562], [-9.272, -11.798, 12.778], [-1.858, -1.818, 12.628], [-12.175, -8.114, 13.019], [-4.781, -8.122, 13.172], [-4.81, 1.861, 13.18], [-4.822, -3.129, 13.187], [-11.344, -5.748, 13.808], [-3.926, -5.726, 13.715], [-11.428, -10.634, 13.619], [-3.959, -0.743, 13.718], [-7.147, -13.133, 14.049], [-7.278, -7.994, 13.991], [-7.432, 1.746, 13.897], [-7.473, -3.136, 13.809], [-6.415, -10.519, 14.078], [-6.404, -5.458, 14.006], [-13.875, -10.672, 14.092], [-6.442, -0.63, 14.022], [-17.049, -9.144, 15.066], [-14.49, -9.891, 16.648], [-18.699, -6.433, 16.106], [-19.579, -11.277, 16.26], [-16.579, -12.099, 15.776], [-20.928, -8.293, 16.148], [-18.981, -14.494, 16.108], [-15.874, -15.15, 16.09], [-20.974, -17.092, 16.291], [-17.43, -17.607, 15.364], [-21.834, -13.435, 16.289], [-24.302, -19.135, 15.035], [-19.484, -19.648, 16.254], [-23.934, -15.879, 15.626], [-22.967, -21.698, 16.176], [-19.813, -22.705, 15.959], [-19.444, -9.387, 18.669], [-16.465, -10.426, 18.664], [-20.332, -6.363, 18.728], [-21.758, -11.568, 18.639], [-18.505, -12.708, 18.642], [-15.31, -13.422, 18.658], [-20.784, -14.868, 18.688], [-17.543, -15.789, 18.583], [-23.123, -16.971, 18.604], [-19.743, -17.95, 18.796], [-24.103, -13.892, 18.39], [-25.389, -19.193, 18.336], [-22.062, -19.927, 18.43], [-18.795, -21.158, 18.679], [-17.076, -7.307, 18.661], [-21.285, -23.022, 18.77], [-17.568, -9.177, 21.205], [-14.315, -10.111, 21.205], [-18.498, -6.063, 21.205], [-19.892, -11.356, 21.205], [-16.639, -12.29, 21.205], [-20.821, -8.242, 21.205], [-18.962, -14.47, 21.205], [-15.709, -15.404, 21.205], [-21.286, -16.649, 21.205], [-18.033, -17.583, 21.205], [-22.215, -13.536, 21.205], [-23.609, -18.829, 21.205], [-20.356, -19.763, 21.205], [-24.539, -15.715, 21.205], [-22.68, -21.942, 21.205], [-19.427, -22.877, 21.205], [-19.427, -9.592, 23.768], [-16.174, -10.526, 23.768], [-20.356, -6.478, 23.768], [-21.75, -11.771, 23.768], [-18.498, -12.705, 23.768], [-15.244, -13.64, 23.768], [-20.821, -14.885, 23.768], [-17.568, -15.819, 23.768], [-23.144, -17.064, 23.768], [-19.892, -17.998, 23.768], [-24.074, -13.951, 23.768], [-25.468, -19.244, 23.768], [-22.215, -20.178, 23.768], [-18.962, -21.112, 23.768], [-17.103, -7.412, 23.768], [-21.286, -23.292, 23.768]]}, "structure_relaxed_by_DFT": {"cell_angstrom": [[-7.435, 4.982, 0.0], [-7.435, -14.945, 0.0], [0.0, 0.0, 29.268]], "elements": ["Ti", "Ti", "Ti", "Ti", "Si", "Si", "Si", "Si", "Si", "Si", "Si", "Si", "Ti", "Ti", "Ti", "Ti", "Ti", "Ti", "Ti", "Ti", "Si", "Si", "Si", "Si", "Si", "Si", "Si", "Si", "Ti", "Ti", "Ti", "Ti", "Ti", "Ti", "Ti", "Ti", "Si", "Si", "Si", "Si", "Si", "Si", "Si", "Si", "Ti", "Ti", "Ti", "Ti", "Ti", "Ti", "Ti", "Ti", "Si", "Si", "Si", "Si", "Si", "Si", "Si", "Si", "Ti", "Ti", "Ti", "Ti", "Ti", "Ti", "Ti", "Ti", "Si", "Si", "Si", "Si", "Si", "Si", "Si", "Si", "Ti", "Ti", "Ti", "Ti", "Ti", "Ti", "Ti", "Ti", "Si", "Si", "Si", "Si", "Si", "Si", "Si", "Si", "Ti", "Ti", "Ti", "Ti", "Mg", "Mg", "Mg", "Mg", "Mg", "Mg", "Mg", "Mg", "Mg", "Mg", "Mg", "Mg", "Mg", "Mg", "Mg", "Mg", "Mg", "Mg", "Mg", "Mg", "Mg", "Mg", "Mg", "Mg", "Mg", "Mg", "Mg", "Mg", "Mg", "Mg", "Mg", "Mg", "Mg", "Mg", "Mg", "Mg", "Mg", "Mg", "Mg", "Mg", "Mg", "Mg", "Mg", "Mg", "Mg", "Mg", "Mg", "Mg", "Mg", "Mg", "Mg", "Mg", "Mg", "Mg", "Mg", "Mg", "Mg", "Mg", "Mg", "Mg", "Mg", "Mg", "Mg", "Mg"], "positions_angstrom": [[-11.619, -9.427, 5.5], [-11.619, -4.445, 5.5], [-4.183, 0.537, 5.5], [-4.183, -4.445, 5.5], [-10.778, -6.93, 5.557], [-10.778, -1.948, 5.557], [-10.778, -11.912, 5.557], [-3.343, -1.948, 5.557], [-14.07, -9.221, 5.789], [-6.635, -9.221, 5.789], [-6.635, 0.743, 5.789], [-6.635, -4.239, 5.789], [-13.261, -6.839, 6.436], [-5.826, -6.839, 6.436], [-5.826, 3.125, 6.436], [-5.826, -1.857, 6.436], [-8.749, -8.086, 6.877], [-8.749, -3.104, 6.877], [-8.749, -13.067, 6.877], [-8.749, 1.878, 6.877], [-8.023, -5.654, 7.066], [-8.023, -0.672, 7.066], [-8.023, -10.636, 7.066], [-0.588, -0.672, 7.066], [-11.188, -8.139, 7.554], [-11.188, -3.157, 7.554], [-3.753, 1.825, 7.554], [-3.753, -3.157, 7.554], [-10.446, -5.592, 7.901], [-3.01, -5.592, 7.901], [-10.446, -10.574, 7.901], [-3.01, -0.61, 7.901], [-13.323, -9.319, 8.375], [-5.887, -9.319, 8.375], [-5.887, 0.645, 8.375], [-5.887, -4.337, 8.375], [-12.563, -6.729, 8.849], [-5.128, -6.729, 8.849], [-5.128, 3.234, 8.849], [-5.128, -1.748, 8.849], [-8.335, -9.242, 9.093], [-8.335, -4.26, 9.093], [-8.335, -14.224, 9.093], [-8.335, 0.722, 9.093], [-7.588, -6.833, 9.51], [-7.588, -1.851, 9.51], [-7.588, -11.814, 9.51], [-7.588, 3.131, 9.51], [-10.456, -8.105, 9.999], [-10.45, -3.12, 10.026], [-3.022, 1.859, 10.016], [-3.018, -3.114, 10.018], [-9.723, -5.666, 10.408], [-9.728, -0.668, 10.387], [-9.694, -10.685, 10.411], [-2.275, -0.688, 10.393], [-12.945, -8.218, 10.641], [-5.472, -8.218, 10.691], [-5.484, 1.75, 10.672], [-5.472, -3.233, 10.672], [-12.154, -5.644, 11.178], [-4.724, -5.629, 11.136], [-12.159, -10.607, 11.1], [-4.713, -0.642, 11.137], [-7.598, -9.348, 11.604], [-7.611, -4.372, 11.533], [-7.626, -14.329, 11.601], [-7.618, 0.61, 11.546], [-6.878, -11.801, 11.967], [-6.87, -6.799, 11.952], [-6.875, 3.152, 11.936], [-6.872, -1.815, 11.911], [-10.042, -9.263, 12.304], [-10.014, -4.288, 12.432], [-2.632, 0.72, 12.354], [-2.595, -4.255, 12.413], [-9.322, -6.844, 12.618], [-9.332, -1.825, 12.565], [-9.294, -11.807, 12.736], [-1.876, -1.824, 12.617], [-12.209, -8.13, 13.013], [-4.798, -8.132, 13.187], [-4.841, 1.85, 13.158], [-4.86, -3.136, 13.17], [-11.363, -5.78, 13.798], [-3.952, -5.73, 13.7], [-11.445, -10.666, 13.598], [-3.976, -0.763, 13.699], [-7.189, -13.133, 14.022], [-7.27, -7.978, 14.006], [-7.449, 1.749, 13.884], [-7.504, -3.126, 13.811], [-6.439, -10.529, 14.041], [-6.428, -5.44, 13.974], [-13.893, -10.676, 14.055], [-6.458, -0.624, 13.989], [-17.133, -9.098, 15.113], [-14.494, -9.882, 16.606], [-18.722, -6.346, 16.125], [-19.629, -11.28, 16.234], [-16.596, -12.09, 15.781], [-20.92, -8.267, 16.135], [-18.937, -14.429, 16.064], [-15.836, -15.163, 16.097], [-20.886, -16.972, 16.278], [-17.495, -17.57, 15.409], [-21.861, -13.493, 16.291], [-24.3, -19.128, 14.985], [-19.56, -19.634, 16.222], [-23.962, -15.841, 15.584], [-22.965, -21.676, 16.154], [-19.814, -22.683, 15.945], [-19.43, -9.397, 18.648], [-16.421, -10.405, 18.654], [-20.348, -6.348, 18.713], [-21.75, -11.572, 18.61], [-18.482, -12.673, 18.613], [-15.312, -13.425, 18.634], [-20.738, -14.867, 18.671], [-17.547, -15.785, 18.542], [-23.111, -16.958, 18.577], [-19.733, -17.955, 18.766], [-24.112, -13.887, 18.401], [-25.388, -19.174, 18.337], [-22.065, -19.917, 18.409], [-18.8, -21.145, 18.642], [-17.087, -7.309, 18.626], [-21.289, -23.027, 18.737], [-17.563, -9.174, 21.166], [-14.31, -10.108, 21.166], [-18.492, -6.061, 21.166], [-19.886, -11.354, 21.166], [-16.633, -12.288, 21.166], [-20.816, -8.24, 21.166], [-18.957, -14.468, 21.166], [-15.704, -15.402, 21.166], [-21.28, -16.647, 21.166], [-18.027, -17.581, 21.166], [-22.21, -13.533, 21.166], [-23.604, -18.827, 21.166], [-20.351, -19.761, 21.166], [-24.533, -15.713, 21.166], [-22.674, -21.94, 21.166], [-19.422, -22.874, 21.166], [-19.422, -9.589, 23.728], [-16.169, -10.524, 23.728], [-20.351, -6.476, 23.728], [-21.745, -11.769, 23.728], [-18.492, -12.703, 23.728], [-15.239, -13.637, 23.728], [-20.816, -14.883, 23.728], [-17.563, -15.817, 23.728], [-23.139, -17.062, 23.728], [-19.886, -17.996, 23.728], [-24.068, -13.948, 23.728], [-25.463, -19.242, 23.728], [-22.21, -20.176, 23.728], [-18.957, -21.11, 23.728], [-17.098, -7.41, 23.728], [-21.28, -23.289, 23.728]]}, "work_of_adhesion_is_capped": "The calculated work to part is larger than the metal's own work of cohesion, so the work of adhesion is the latter. The work to part is the interface's, and a margin of under about 0.1 J/m² doesn't settle which would break first.", "run_times": ["search of a film's placings with PET-MAD (160 atoms): 127 s on 16 vCPUs (AMD EPYC).", "r²SCAN+rVV10 relaxation of a slab, 5 runs (64 to 160 atoms): 34 to 965 s each on 16 vCPUs (AMD EPYC, Intel Xeon)."]}